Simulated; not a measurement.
{"formula": "Y2FeB", "space_group": "R3m", "property": "electric field gradients and quadrupole couplings", "method": {"name": "r²SCAN+rVV10", "program": "dft", "known_error": "In our tests on 74 crystals, none a known magnet or with a U, 83 quadrupole couplings lay typically 10% from the measured ones, but small ones can be far off, and in four salts with nearly degenerate d orbitals Fe's Mössbauer splittings were mostly 1.6 to 3 times too large."}, "notes": ["The gradients are for atoms at rest. Vzz is the tensor's principal value of largest size. A coupling is the size of eQVzz/h, for the isotope's tabulated quadrupole moment Q (Stone, IAEA, INDC(NDS)-0833, 2021). A site's number counts its element's sites in the structure's order.", "The gradients are those of the magnetic state, whose order, uneven filling of the orbitals or slight distortion can give a site a gradient or an asymmetry that the structure's symmetry forbids. Where it makes a site's atoms differ, the largest is given. An NQR line leaves out the hyperfine field of that order, which would split it.", "The remaining notes are on the crystal's structure and ground state.", "r²SCAN puts the magnetic metals Cr, Fe and Co too low in energy beside many of their compounds, so one that has been made can seem unstable, most of all where that element is among its competing phases.", "r²SCAN+rVV10 can give a metal moments that are too large, or that the real one lacks, and can choose the wrong order."], "caution": "Some of these results are doubtful; see the notes after them.", "structure": {"cell": {"a": 3.645, "c": 21.155}, "sites": [["Y", "3a", 0, 0, 0], ["Y", "3a", 0, 0, 0.1751], ["Fe", "3a", 0, 0, 0.4199], ["B", "3a", 0, 0, 0.7554]], "relaxed_in": "r²SCAN+rVV10", "starting_structure": "a calculated one from the Alexandria database"}, "values": {"sites": {"Y1": {"Vzz_1e21_V_per_m2": -2.7, "asymmetry": 0.0}, "Y2": {"Vzz_1e21_V_per_m2": -1.7, "asymmetry": 0.0}, "Fe": {"Vzz_1e21_V_per_m2": 0.16, "asymmetry": 0.0}, "B": {"Vzz_1e21_V_per_m2": 1.01, "asymmetry": 0.0, "Vzz_axis": "along c", "isotope": "11B", "quadrupole_coupling_size_MHz": 0.992, "highest_NQR_line_MHz": 0.496}}}, "ground_state": {"method": "r²SCAN+rVV10", "program": "dft", "energy_above_hull_meV_per_atom": 126, "magnetic_order": "ferromagnetic"}, "notes_on_the_results": {"notes": ["By Löwdin's projections, B's p orbital along the axis of Vzz holds 0.89 electrons, and the two across it 0.96 each on average. These counts move charge from anions to cations, so they compare only between sites with like neighbours, and to about 0.03 electron. In our tests an imbalance of under 0.2 electron followed the gradient poorly.", "At Y1, Y2 and Fe, a coarser mesh of k-points may change the gradient by up to a quarter, or by 0.04 × 10²¹ V/m² where it is small."]}, "run_times": {"this_property": ["r²SCAN+rVV10 single point with electric field gradients, 2 runs (4 atoms, spin-polarised): 85 s (5,324 k-points) and 3.0 min (16,384 k-points) on 16 vCPUs (AMD EPYC).", "r²SCAN+rVV10 single point (4 atoms, 3,136 k-points, spin-polarised): 53 s on 16 vCPUs (AMD EPYC).", "Together these used 85 vCPU-minutes."]}}